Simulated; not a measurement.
{"formula": "Sr2ScTiO6", "space_group": "C2/m", "property": "orbital make-up of the electronic states", "method": {"name": "r²SCAN, with Löwdin's projections of the states", "program": "our DFT code", "known_error": "In our tests on 61 crystals, our DFT code and VASP agreed within 0.05 eV on a centre and 1 point on a share nine times in ten, but another choice of orbitals often changes a share by 10 to 60% of itself, and typically moves a centre by 0.1 eV, or by 0.3 for an early metal's d and 0.7 for a metal's p."}, "notes": ["Our DFT code projects the states on free atoms' orbitals, made orthogonal by Löwdin's method, and our own script averages over energy, so counts and shares are approximate.", "A shell's centre is the mean energy of the middle 80% of its filled states, over all its element's atoms, and its marks are the means around their 10% and 90% points. Its count includes its share of the bonds, so a formally empty shell has one too.", "What a shell has below the lowest energy that is counted, as in the 2s bands of N, O and F, is left out, so its count can be short.", "Energies are from the Fermi level, and states are counted down to −12 eV. A shell may have gaps between its marks, so its centre is a mean and needn't be a level. Weight in a distant band can pull a mark far out, and the centre too.", "Densities of states are of both spins, and are converged to about 5%, except beside narrow peaks and in dips. Those at the Fermi level are averaged over about 0.1 eV, so beside a steep edge they take in its tail.", "The rest of the states lies in shells that aren't named, such as most elements' outer s, or in no orbital, as between the atoms. Most metals' empty p shells aren't projected on, so their neighbours' counts and shares take in part of that weight.", "The empty d shell of Sr is projected on for the shares, and not for the counts.", "The d shells of Sr and Sc are wide enough to take in part of the neighbours' states, so their weight in the filled states and at the Fermi level can be too high.", "The remaining notes are on the crystal's structure and ground state.", "r²SCAN can give a metal moments that are too large, or that the real one lacks, and can choose the wrong order."], "caution": "The crystal's structure or ground state is in some doubt; see the notes after the results.", "structure": {"cell": {"a": 9.79, "b": 5.649, "c": 5.671, "beta": 125.34}, "sites": [["Sr", "4i", 0.2497, 0, 0.7479], ["Sc", "2a", 0, 0, 0], ["Ti", "2d", 0, 0.5, 0.5], ["O", "4i", 0.2579, 0, 0.2162], ["O", "8j", 0.0216, 0.2574, 0.2797]], "relaxed_in": "r²SCAN", "starting_structure": "a calculated one from the Alexandria database"}, "values": {"filled_shells": {"Sc 3d": {"electrons_per_atom": 1.3, "centre_eV": -2.45, "lower_mark_eV": -3.5, "upper_mark_eV": -0.9}, "Ti 3d": {"electrons_per_atom": 2.0, "centre_eV": -2.96, "lower_mark_eV": -3.6, "upper_mark_eV": -1.9}, "O 2p": {"electrons_per_atom": 5.0, "centre_eV": -1.84, "lower_mark_eV": -3.3, "upper_mark_eV": -0.4}}, "states_at_the_fermi_level_per_eV_per_atom": 0.37, "mean_states_per_eV_per_atom_in_ranges_from_the_fermi_level": {"−1.5 to 0 eV": 0.91, "−0.3 to 0 eV": 0.63, "0 to 0.3 eV": 0.3, "0 to 1.5 eV": 0.067}, "shares_at_the_fermi_level_percent": {"O 2p": 95, "Sr 4d": 2, "the rest": 1}, "states_at_the_fermi_level_per_eV_per_atom_of_its_element": {"Sr 4d": 0.042, "Sc 3d": 0.015, "Ti 3d": 0.012, "O 2p": 0.59}}, "ground_state": {"method": "r²SCAN", "program": "our DFT code", "energy_above_hull_meV_per_atom": 60, "magnetic_order": "ferromagnetic"}, "notes_on_the_results": {"notes": ["Within 1.5 eV of the Fermi level the density of states, per eV and atom and averaged over about 0.1 eV, is highest (1.22) at −0.65 eV. It stays above half of that from −1.73 to −0.18 eV, which reaches beyond those 1.5 eV. Within 1.5 eV of the Fermi level it is lowest (0.000) at the upper end of that range.", "The remaining notes are on the crystal's structure and ground state.", "The crystal's carriers and moments are those of holes in its anions' p bands. A functional without exact exchange spreads such holes too far, and so can a hybrid on the same symmetric structure. A real crystal would probably trap them, on single anions or in bonds between two, and not be a magnetic metal."]}, "run_times": {"this_property": ["Our DFT code, r²SCAN single point with density of states, 2 runs (10 atoms, 8×8×8 k-mesh, 14×14×14 k-mesh for the density of states, spin-polarised): 65 to 69 s each on 16 vCPUs (AMD EPYC).", "Of these, the runs added for the analysis of the shells (methods run: r²SCAN) used 17 vCPU-minutes.", "Of these, the runs added for the analysis of the Fermi level (methods run: r²SCAN) used 18 vCPU-minutes.", "A calculation may also rest on runs that weren't added for it."]}}